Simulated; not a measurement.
{"material": "amorphous Al₀.₉Mg₀.₁O₁.₄₅ on Ge", "family": "amorphous insulators on silicon, germanium and other cubic channels", "design": {"channel": "Ge", "host": "Al", "guest": "Mg", "share": 0.1, "nitrogen": 0}, "what": "one periodic stack of amorphous Al₀.₉Mg₀.₁O₁.₄₅ and Ge(001), with two interfaces", "formula": "Al56Mg6Ge88O106", "method": "A stack is periodic, with two abrupt interfaces on Ge(001), and has no native oxide, interlayer, hydrogen or fixed charge. The insulator has just enough extra anions to take the electrons of the faces' cut bonds. The insulator was melted and quenched between the faces by the learned potential PET-MAD, with every mass set to 25 u, under restraints that keep the channel whole, its back bonds free of anions, the anions apart and the film unpolarised. Then r²SCAN relaxed it for up to about eight steps at one k-point, with the channel's inner planes held, and lined up the two sides by the potentials at their atoms. The insulator's edges are medians over 6 cells of the glass alone, which PET-MAD quenched and r²SCAN relaxed. They are from PBE0 with 1/ε∞ of exact exchange, in one snapshot of PET-MAD's zero-point and 300 K vibrations. The channel's edges are HSE06's at r²SCAN's lattice, with the valence edge raised as spin–orbit coupling raises r²SCAN's. The code is our DFT code, but for the channel's lattice and spin–orbit shift and the glass's ε∞, which are VASP's.", "check_against_measurements": {"summary": "This method failed its check, against internal photoemission from one group on 12 channels and photoemission from seven groups on silicon. Between channels, a change in the insulator's conduction edge over the channel's valence edge was 0.68 eV off (root mean square), where 0.5 was allowed and predicting no change gives 0.70. A change of insulator was 0.69 eV off for electrons, against 0.64, and 0.87 for holes, against 0.92. Without silica, both were about twice as far off as predicting no change. Against internal photoemission, the conduction edges of insulators other than silica lay 0.5 eV too low on silicon, on average, and 0.5 eV too high on germanium. Barriers for holes were 0.7 eV too high on average, and Al₂O₃'s and HfO₂'s on silicon 0.9 to 2.3 eV too high. Nine of the alloy channels weren't compared, SiGe among them. The channel's gap, which the barrier for electrons subtracts, is unchecked, as are the density, the permittivity and the bonds.", "properties": {}}, "caveats": ["The potential feels no long-range field, and it sets where the ions near the interface end up, and so the interface's dipole. Melting eight pairs again in r²SCAN moved their mean barriers by up to 0.7 eV, and the standard errors leave that out.", "A stack has a gap if r²SCAN gives it over 0.3 eV at its one k-point. The others are averaged in, and the mean is unsound if they are the majority.", "By our own rule, a cell is partly crystallised if its cations' strongest Bragg peak is over half a perfect crystal's. Glassy ones have 0.15 to 0.4 of it, and some lie between.", "The hybrid's gaps of these glasses can miss those of real films by about 2 eV either way. Silica's is 9.9 eV against a measured 8.9 (Afanas'ev and Stesmans, 2000)."], "against_photoemission": "This very pair wasn't compared. In the check's Al₂O₃ on Ge, the insulator's conduction edge over the channel's valence edge is 0.58 eV above one group's measured value, and the barrier for holes is 0.48 eV above what follows from that group's gap of the insulator. This design may miss by another amount.", "this_stack": {"electron_barrier_ev": 2.962, "hole_barrier_ev": 3.507, "r2scan_gap_at_one_k_point_ev": 0.667}, "mean_of_all_stacks": {"electron_barrier_ev": 2.926, "hole_barrier_ev": 3.541, "percent_with_a_gap": 90.0}, "partly_crystallised": false, "strongest_bragg_peak_of_the_cations": 0.231, "mean_atom_of_the_channel_faces": {"bonds_to_insulator_anions": 2.062, "bonds_to_insulator_cations": 0.125, "bonds_along_the_face": 0.0, "share_with_under_four_bonds": 0.0}, "largest_force_left_ev_angstrom": 0.089, "quench_ps": 13.8, "structure_from_learned_potential": {"lattice_angstrom": [[11.361, 0.0, 0.0], [0.0, 11.361, 0.0], [0.0, 0.0, 32.747]], "sites_fractional": [["Ge", 0.9649, 0.9752, 0.4277], ["Ge", 0.291, 0.2373, 0.432], ["Ge", 0.0282, 0.5243, 0.4328], ["Ge", 0.2302, 0.7585, 0.4427], ["Ge", 0.5739, 0.0026, 0.4534], ["Ge", 0.7427, 0.232, 0.4218], ["Ge", 0.49, 0.4533, 0.4493], ["Ge", 0.768, 0.7478, 0.4291], ["Ge", 0.1395, 0.3654, 0.3956], ["Ge", 0.4067, 0.0993, 0.39], ["Ge", 0.1254, 0.8748, 0.39], ["Ge", 0.3781, 0.6203, 0.4046], ["Ge", 0.6169, 0.3772, 0.3907], ["Ge", 0.8718, 0.1155, 0.3819], ["Ge", 0.625, 0.8729, 0.3936], ["Ge", 0.8857, 0.6215, 0.3865], ["Ge", 0.0058, 0.2532, 0.3481], ["Ge", 0.2532, 0.005, 0.348], ["Ge", 0.004, 0.7523, 0.3453], ["Ge", 0.2549, 0.5023, 0.3518], ["Ge", 0.4967, 0.2491, 0.3463], ["Ge", 0.741, 0.9914, 0.3447], ["Ge", 0.4927, 0.7453, 0.3528], ["Ge", 0.7486, 0.4981, 0.3478], ["Ge", 0.125, 0.125, 0.3036], ["Ge", 0.375, 0.375, 0.3036], ["Ge", 0.125, 0.625, 0.3036], ["Ge", 0.375, 0.875, 0.3036], ["Ge", 0.625, 0.125, 0.3036], ["Ge", 0.875, 0.375, 0.3036], ["Ge", 0.625, 0.625, 0.3036], ["Ge", 0.875, 0.875, 0.3036], ["Ge", 0.0, 0.0, 0.2602], ["Ge", 0.25, 0.25, 0.2602], ["Ge", 0.0, 0.5, 0.2602], ["Ge", 0.25, 0.75, 0.2602], ["Ge", 0.5, 0.0, 0.2602], ["Ge", 0.75, 0.25, 0.2602], ["Ge", 0.5, 0.5, 0.2602], ["Ge", 0.75, 0.75, 0.2602], ["Ge", 0.125, 0.375, 0.2168], ["Ge", 0.375, 0.125, 0.2168], ["Ge", 0.125, 0.875, 0.2168], ["Ge", 0.375, 0.625, 0.2168], ["Ge", 0.625, 0.375, 0.2168], ["Ge", 0.875, 0.125, 0.2168], ["Ge", 0.625, 0.875, 0.2168], ["Ge", 0.875, 0.625, 0.2168], ["Ge", 0.0, 0.25, 0.1735], ["Ge", 0.25, 0.0, 0.1735], ["Ge", 0.0, 0.75, 0.1735], ["Ge", 0.25, 0.5, 0.1735], ["Ge", 0.5, 0.25, 0.1735], ["Ge", 0.75, 0.0, 0.1735], ["Ge", 0.5, 0.75, 0.1735], ["Ge", 0.75, 0.5, 0.1735], ["Ge", 0.125, 0.125, 0.1301], ["Ge", 0.375, 0.375, 0.1301], ["Ge", 0.125, 0.625, 0.1301], ["Ge", 0.375, 0.875, 0.1301], ["Ge", 0.625, 0.125, 0.1301], ["Ge", 0.875, 0.375, 0.1301], ["Ge", 0.625, 0.625, 0.1301], ["Ge", 0.875, 0.875, 0.1301], ["Ge", 0.0089, 0.9901, 0.0852], ["Ge", 0.259, 0.2459, 0.0879], ["Ge", 0.9934, 0.5082, 0.0869], ["Ge", 0.2554, 0.7477, 0.0849], ["Ge", 0.4984, 0.0013, 0.085], ["Ge", 0.7591, 0.248, 0.089], ["Ge", 0.5034, 0.4975, 0.0852], ["Ge", 0.7498, 0.7566, 0.0882], ["Ge", 0.1301, 0.3775, 0.0524], ["Ge", 0.3902, 0.1381, 0.0399], ["Ge", 0.1445, 0.8756, 0.0379], ["Ge", 0.3761, 0.6192, 0.0403], ["Ge", 0.6541, 0.3863, 0.046], ["Ge", 0.8862, 0.1265, 0.0471], ["Ge", 0.6279, 0.8759, 0.0433], ["Ge", 0.8922, 0.6623, 0.0435], ["Ge", 0.034, 0.2379, 0.009], ["Ge", 0.2502, 0.0292, 0.9958], ["Ge", 0.0512, 0.7359, 0.989], ["Ge", 0.2253, 0.4997, 0.0027], ["Ge", 0.5437, 0.2573, 0.0024], ["Ge", 0.7381, 0.0296, 0.0063], ["Ge", 0.5154, 0.7369, 0.9997], ["Ge", 0.7566, 0.5456, 0.004], ["O", 0.3416, 0.819, 0.8824], ["O", 0.9798, 0.029, 0.4791], ["O", 0.0784, 0.7747, 0.9397], ["O", 0.5485, 0.3607, 0.8627], ["O", 0.9707, 0.9808, 0.6474], ["Al", 0.6803, 0.6597, 0.721], ["Al", 0.085, 0.8041, 0.8108], ["O", 0.7931, 0.003, 0.9585], ["O", 0.6809, 0.5098, 0.7108], ["Al", 0.2577, 0.1268, 0.8981], ["Al", 0.8813, 0.7195, 0.5734], ["Al", 0.794, 0.4414, 0.5821], ["O", 0.7599, 0.0174, 0.8854], ["O", 0.2318, 0.5281, 0.7185], ["O", 0.6456, 0.6887, 0.7725], ["O", 0.9478, 0.7484, 0.6186], ["O", 0.7942, 0.3661, 0.8419], ["Al", 0.4739, 0.2173, 0.8749], ["Al", 0.0774, 0.1346, 0.4984], ["O", 0.3762, 0.3459, 0.4595], ["Al", 0.1813, 0.5263, 0.8295], ["Al", 0.6504, 0.8327, 0.7921], ["O", 0.3216, 0.6956, 0.5842], ["Al", 0.4204, 0.244, 0.6893], ["O", 0.3636, 0.6964, 0.6708], ["O", 0.5137, 0.8016, 0.8171], ["O", 0.4663, 0.5609, 0.8243], ["O", 0.6118, 0.6055, 0.9794], ["Al", 0.5157, 0.0725, 0.5326], ["Mg", 0.67, 0.6149, 0.521], ["O", 0.2757, 0.9443, 0.7104], ["Al", 0.0575, 0.5972, 0.5139], ["O", 0.2317, 0.4164, 0.9583], ["Al", 0.3072, 0.9631, 0.656], ["O", 0.5549, 0.2161, 0.5306], ["Al", 0.5579, 0.4912, 0.9423], ["Al", 0.1611, 0.2031, 0.7253], ["O", 0.0395, 0.2107, 0.6509], ["O", 0.4047, 0.056, 0.8794], ["O", 0.1405, 0.6105, 0.6478], ["O", 0.1163, 0.3439, 0.7443], ["Al", 0.7182, 0.8903, 0.7025], ["O", 0.1667, 0.6835, 0.8319], ["O", 0.4721, 0.5641, 0.7386], ["Al", 0.5468, 0.4274, 0.726], ["O", 0.6522, 0.9375, 0.7526], ["O", 0.8184, 0.0285, 0.7139], ["O", 0.0221, 0.2715, 0.5161], ["O", 0.3609, 0.0583, 0.546], ["O", 0.6383, 0.1438, 0.4477], ["O", 0.6873, 0.4733, 0.9131], ["O", 0.5264, 0.3582, 0.6721], ["O", 0.1935, 0.85, 0.6395], ["O", 0.5727, 0.9884, 0.5771], ["Al", 0.4995, 0.7652, 0.6564], ["O", 0.0884, 0.1217, 0.9058], ["O", 0.979, 0.4265, 0.677], ["O", 0.5619, 0.748, 0.5379], ["Al", 0.9807, 0.2351, 0.9154], ["O", 0.4426, 0.8249, 0.9645], ["O", 0.0419, 0.8181, 0.7034], ["O", 0.1859, 0.2559, 0.5839], ["Al", 0.2898, 0.0097, 0.4976], ["Al", 0.6942, 0.332, 0.8858], ["O", 0.0345, 0.47, 0.8133], ["O", 0.6011, 0.7728, 0.6956], ["O", 0.9587, 0.7728, 0.785], ["Al", 0.2689, 0.4016, 0.7495], ["O", 0.9456, 0.0912, 0.8324], ["O", 0.4385, 0.0337, 0.4789], ["O", 0.6383, 0.1836, 0.7191], ["O", 0.3665, 0.7444, 0.7576], ["O", 0.0954, 0.5809, 0.9858], ["O", 0.8745, 0.8562, 0.4495], ["Al", 0.9966, 0.4376, 0.7617], ["O", 0.167, 0.8893, 0.7742], ["Al", 0.0326, 0.8432, 0.6466], ["Al", 0.6486, 0.8781, 0.5467], ["O", 0.1386, 0.1357, 0.9898], ["O", 0.7362, 0.1517, 0.7983], ["Al", 0.7285, 0.1156, 0.9255], ["Al", 0.4389, 0.9114, 0.8472], ["O", 0.6313, 0.1813, 0.6295], ["O", 0.2105, 0.1116, 0.8445], ["O", 0.9902, 0.3086, 0.9642], ["O", 0.7962, 0.8389, 0.5509], ["O", 0.8559, 0.3708, 0.7587], ["O", 0.4232, 0.236, 0.8221], ["Al", 0.3462, 0.6339, 0.7186], ["Al", 0.2485, 0.7039, 0.6308], ["O", 0.7968, 0.5891, 0.5655], ["O", 0.4326, 0.1074, 0.6635], ["O", 0.9862, 0.7222, 0.5309], ["O", 0.8506, 0.5509, 0.961], ["Al", 0.0893, 0.5334, 0.6882], ["O", 0.6114, 0.1949, 0.901], ["O", 0.7744, 0.3949, 0.6365], ["O", 0.0653, 0.0817, 0.7185], ["Al", 0.32, 0.1291, 0.8065], ["O", 0.8076, 0.7548, 0.7147], ["Al", 0.7912, 0.598, 0.9118], ["Al", 0.4759, 0.3983, 0.816], ["Al", 0.7097, 0.133, 0.674], ["O", 0.7373, 0.736, 0.9027], ["O", 0.2501, 0.8654, 0.4811], ["O", 0.0248, 0.3579, 0.8884], ["Al", 0.316, 0.4213, 0.9139], ["O", 0.5098, 0.3586, 0.9642], ["Al", 0.5436, 0.0324, 0.6308], ["Al", 0.6246, 0.3371, 0.6301], ["Mg", 0.0117, 0.4757, 0.9378], ["O", 0.2988, 0.0155, 0.943], ["O", 0.7414, 0.8956, 0.828], ["O", 0.6324, 0.974, 0.504], ["O", 0.1203, 0.4926, 0.5441], ["Al", 0.3195, 0.8923, 0.7611], ["O", 0.1222, 0.6389, 0.4629], ["O", 0.5487, 0.8996, 0.8903], ["O", 0.0845, 0.8947, 0.8548], ["Al", 0.183, 0.2107, 0.6371], ["Mg", 0.8141, 0.4109, 0.7], ["Al", 0.9485, 0.094, 0.6802], ["Al", 0.1209, 0.936, 0.7253], ["O", 0.6643, 0.9829, 0.6622], ["Al", 0.7419, 0.3193, 0.7923], ["Al", 0.7088, 0.0834, 0.7507], ["O", 0.9613, 0.4962, 0.4827], ["Al", 0.9289, 0.32, 0.6413], ["O", 0.8431, 0.2152, 0.6731], ["O", 0.2642, 0.1621, 0.7597], ["O", 0.7786, 0.3703, 0.5304], ["O", 0.6413, 0.144, 0.9819], ["O", 0.1464, 0.0449, 0.5342], ["O", 0.3384, 0.266, 0.9023], ["Al", 0.804, 0.0449, 0.8348], ["Al", 0.4153, 0.9137, 0.9214], ["O", 0.5656, 0.4663, 0.4984], ["Al", 0.8968, 0.3557, 0.4968], ["O", 0.2448, 0.5128, 0.8779], ["Mg", 0.1643, 0.7801, 0.8883], ["Mg", 0.3879, 0.6321, 0.8722], ["O", 0.3822, 0.9806, 0.8004], ["O", 0.8224, 0.2364, 0.9125], ["Al", 0.7008, 0.8709, 0.8827], ["Al", 0.6179, 0.349, 0.5319], ["O", 0.6002, 0.3806, 0.7784], ["Al", 0.9499, 0.7291, 0.7356], ["O", 0.4063, 0.3405, 0.7336], ["O", 0.9169, 0.5559, 0.886], ["O", 0.5587, 0.6871, 0.6171], ["O", 0.2146, 0.1411, 0.4699], ["Mg", 0.9177, 0.8708, 0.5088], ["Al", 0.0799, 0.3562, 0.5606], ["Al", 0.0712, 0.0482, 0.8559], ["O", 0.2551, 0.253, 0.6819], ["O", 0.2372, 0.0712, 0.6236], ["O", 0.6235, 0.4085, 0.582], ["O", 0.2853, 0.4438, 0.7998], ["Al", 0.4676, 0.7073, 0.577], ["O", 0.9997, 0.577, 0.7328], ["O", 0.9474, 0.3686, 0.5897], ["Al", 0.4905, 0.6631, 0.7852], ["O", 0.7183, 0.6716, 0.4699], ["Al", 0.9361, 0.4347, 0.8545], ["Al", 0.2362, 0.1037, 0.5717], ["O", 0.429, 0.5345, 0.9199], ["O", 0.4428, 0.9018, 0.6393], ["O", 0.8533, 0.2933, 0.4523]]}, "structure_after_r2scan": {"lattice_angstrom": [[11.361, 0.0, 0.0], [0.0, 11.361, 0.0], [0.0, 0.0, 32.747]], "sites_fractional": [["Ge", 0.9621, 0.969, 0.4264], ["Ge", 0.2866, 0.2343, 0.4296], ["Ge", 0.0262, 0.5183, 0.4317], ["Ge", 0.2262, 0.7514, 0.4407], ["Ge", 0.571, 0.9972, 0.4514], ["Ge", 0.7413, 0.2247, 0.4199], ["Ge", 0.486, 0.4475, 0.446], ["Ge", 0.7685, 0.7402, 0.4276], ["Ge", 0.1363, 0.3614, 0.3945], ["Ge", 0.4051, 0.0968, 0.3891], ["Ge", 0.1242, 0.8716, 0.3894], ["Ge", 0.3765, 0.6166, 0.4043], ["Ge", 0.6168, 0.3711, 0.3897], ["Ge", 0.871, 0.1095, 0.3807], ["Ge", 0.6266, 0.8663, 0.3935], ["Ge", 0.8863, 0.6163, 0.3854], ["Ge", 0.0029, 0.2504, 0.3471], ["Ge", 0.2521, 0.0036, 0.347], ["Ge", 0.0021, 0.7507, 0.3446], ["Ge", 0.2528, 0.5003, 0.3511], ["Ge", 0.4944, 0.2466, 0.3453], ["Ge", 0.7381, 0.9874, 0.3439], ["Ge", 0.4918, 0.7437, 0.3518], ["Ge", 0.7465, 0.4954, 0.3468], ["Ge", 0.125, 0.125, 0.3036], ["Ge", 0.375, 0.375, 0.3036], ["Ge", 0.125, 0.625, 0.3036], ["Ge", 0.375, 0.875, 0.3036], ["Ge", 0.625, 0.125, 0.3036], ["Ge", 0.875, 0.375, 0.3036], ["Ge", 0.625, 0.625, 0.3036], ["Ge", 0.875, 0.875, 0.3036], ["Ge", 0.0, 0.0, 0.2602], ["Ge", 0.25, 0.25, 0.2602], ["Ge", 0.0, 0.5, 0.2602], ["Ge", 0.25, 0.75, 0.2602], ["Ge", 0.5, 0.0, 0.2602], ["Ge", 0.75, 0.25, 0.2602], ["Ge", 0.5, 0.5, 0.2602], ["Ge", 0.75, 0.75, 0.2602], ["Ge", 0.125, 0.375, 0.2168], ["Ge", 0.375, 0.125, 0.2168], ["Ge", 0.125, 0.875, 0.2168], ["Ge", 0.375, 0.625, 0.2168], ["Ge", 0.625, 0.375, 0.2168], ["Ge", 0.875, 0.125, 0.2168], ["Ge", 0.625, 0.875, 0.2168], ["Ge", 0.875, 0.625, 0.2168], ["Ge", 0.0, 0.25, 0.1735], ["Ge", 0.25, 0.0, 0.1735], ["Ge", 0.0, 0.75, 0.1735], ["Ge", 0.25, 0.5, 0.1735], ["Ge", 0.5, 0.25, 0.1735], ["Ge", 0.75, 0.0, 0.1735], ["Ge", 0.5, 0.75, 0.1735], ["Ge", 0.75, 0.5, 0.1735], ["Ge", 0.125, 0.125, 0.1301], ["Ge", 0.375, 0.375, 0.1301], ["Ge", 0.125, 0.625, 0.1301], ["Ge", 0.375, 0.875, 0.1301], ["Ge", 0.625, 0.125, 0.1301], ["Ge", 0.875, 0.375, 0.1301], ["Ge", 0.625, 0.625, 0.1301], ["Ge", 0.875, 0.875, 0.1301], ["Ge", 0.0047, 0.9917, 0.0847], ["Ge", 0.256, 0.2465, 0.0876], ["Ge", 0.9911, 0.5086, 0.0872], ["Ge", 0.2531, 0.7482, 0.0848], ["Ge", 0.4956, 0.0016, 0.0848], ["Ge", 0.7557, 0.2504, 0.0886], ["Ge", 0.5007, 0.4992, 0.085], ["Ge", 0.7492, 0.7572, 0.0874], ["Ge", 0.1214, 0.3741, 0.0518], ["Ge", 0.3824, 0.1349, 0.0386], ["Ge", 0.1371, 0.8713, 0.0371], ["Ge", 0.3684, 0.6166, 0.0391], ["Ge", 0.6451, 0.3838, 0.0448], ["Ge", 0.8773, 0.125, 0.0458], ["Ge", 0.6224, 0.874, 0.0423], ["Ge", 0.8846, 0.6548, 0.0418], ["Ge", 0.0241, 0.2366, 0.0076], ["Ge", 0.2383, 0.0276, 0.9952], ["Ge", 0.0428, 0.7285, 0.9881], ["Ge", 0.2158, 0.4938, 0.0018], ["Ge", 0.5345, 0.2545, 0.0014], ["Ge", 0.7283, 0.0284, 0.0046], ["Ge", 0.5053, 0.7371, 0.9984], ["Ge", 0.7435, 0.5439, 0.0021], ["O", 0.3249, 0.811, 0.8813], ["O", 0.9717, 0.0254, 0.4773], ["O", 0.063, 0.7711, 0.9388], ["O", 0.5287, 0.3522, 0.8615], ["O", 0.9559, 0.9648, 0.6448], ["Al", 0.6621, 0.6485, 0.7184], ["Al", 0.0689, 0.7913, 0.8089], ["O", 0.7798, 0.9984, 0.9564], ["O", 0.6628, 0.4984, 0.7083], ["Al", 0.2402, 0.1184, 0.8966], ["Al", 0.869, 0.7069, 0.5711], ["Al", 0.7822, 0.4296, 0.5799], ["O", 0.7473, 0.0082, 0.8825], ["O", 0.2147, 0.5164, 0.7169], ["O", 0.6262, 0.679, 0.7697], ["O", 0.9327, 0.7307, 0.617], ["O", 0.7757, 0.356, 0.8393], ["Al", 0.457, 0.2073, 0.8732], ["Al", 0.0715, 0.1296, 0.4961], ["O", 0.3715, 0.3432, 0.4568], ["Al", 0.1655, 0.513, 0.8282], ["Al", 0.6296, 0.8231, 0.7892], ["O", 0.3088, 0.6796, 0.581], ["Al", 0.4026, 0.2335, 0.6859], ["O", 0.3484, 0.6817, 0.6676], ["O", 0.4944, 0.7898, 0.8147], ["O", 0.4486, 0.5497, 0.822], ["O", 0.5997, 0.6019, 0.9777], ["Al", 0.5088, 0.0633, 0.5303], ["Mg", 0.6614, 0.6053, 0.5184], ["O", 0.2563, 0.9314, 0.7073], ["Al", 0.0502, 0.5895, 0.5127], ["O", 0.2339, 0.404, 0.9599], ["Al", 0.2866, 0.9443, 0.6529], ["O", 0.5498, 0.2062, 0.5273], ["Al", 0.5447, 0.4867, 0.9407], ["Al", 0.1427, 0.1898, 0.7235], ["O", 0.0229, 0.1946, 0.6474], ["O", 0.3864, 0.046, 0.8787], ["O", 0.1296, 0.5873, 0.6442], ["O", 0.0994, 0.332, 0.7418], ["Al", 0.7002, 0.8783, 0.6998], ["O", 0.1507, 0.671, 0.8304], ["O", 0.454, 0.5516, 0.7363], ["Al", 0.529, 0.4151, 0.7235], ["O", 0.6319, 0.9268, 0.7493], ["O", 0.8006, 0.0148, 0.7111], ["O", 0.0151, 0.2646, 0.5145], ["O", 0.3537, 0.0551, 0.5433], ["O", 0.6399, 0.1367, 0.4471], ["O", 0.6715, 0.4667, 0.9104], ["O", 0.509, 0.3477, 0.6687], ["O", 0.1763, 0.8309, 0.6362], ["O", 0.5588, 0.9754, 0.5747], ["Al", 0.4827, 0.7529, 0.6533], ["O", 0.0698, 0.1142, 0.9036], ["O", 0.9635, 0.4113, 0.6744], ["O", 0.5484, 0.7363, 0.5345], ["Al", 0.965, 0.2294, 0.9139], ["O", 0.4373, 0.828, 0.9629], ["O", 0.0256, 0.8032, 0.7011], ["O", 0.175, 0.2442, 0.5823], ["Al", 0.2838, 0.0054, 0.495], ["Al", 0.6757, 0.324, 0.8835], ["O", 0.0183, 0.4584, 0.8109], ["O", 0.584, 0.761, 0.6926], ["O", 0.9433, 0.7591, 0.7827], ["Al", 0.2522, 0.3895, 0.7475], ["O", 0.9307, 0.079, 0.8282], ["O", 0.4336, 0.0273, 0.4762], ["O", 0.6234, 0.1732, 0.7161], ["O", 0.3494, 0.7334, 0.7546], ["O", 0.0888, 0.5742, 0.9819], ["O", 0.873, 0.8502, 0.4477], ["Al", 0.98, 0.4248, 0.7595], ["O", 0.15, 0.8763, 0.7718], ["Al", 0.0162, 0.8272, 0.6444], ["Al", 0.6357, 0.8658, 0.5446], ["O", 0.1255, 0.132, 0.9885], ["O", 0.7197, 0.1416, 0.7952], ["Al", 0.7152, 0.1071, 0.9225], ["Al", 0.4205, 0.8994, 0.845], ["O", 0.615, 0.17, 0.6261], ["O", 0.194, 0.1014, 0.843], ["O", 0.979, 0.3055, 0.9623], ["O", 0.7835, 0.8264, 0.5492], ["O", 0.8384, 0.3599, 0.7561], ["O", 0.4073, 0.2236, 0.8203], ["Al", 0.3291, 0.6219, 0.7159], ["Al", 0.2335, 0.6852, 0.6274], ["O", 0.7856, 0.577, 0.5628], ["O", 0.4169, 0.0983, 0.6601], ["O", 0.9766, 0.7139, 0.5294], ["O", 0.8345, 0.5481, 0.9582], ["Al", 0.0739, 0.5174, 0.6856], ["O", 0.5965, 0.1838, 0.898], ["O", 0.7599, 0.3819, 0.6337], ["O", 0.0464, 0.0686, 0.7161], ["Al", 0.3026, 0.1183, 0.8047], ["O", 0.7902, 0.7429, 0.7125], ["Al", 0.7737, 0.5916, 0.9085], ["Al", 0.4577, 0.3873, 0.8142], ["Al", 0.692, 0.1207, 0.6708], ["O", 0.7198, 0.7293, 0.8995], ["O", 0.248, 0.8594, 0.4783], ["O", 0.0063, 0.3518, 0.8863], ["Al", 0.3048, 0.4126, 0.9129], ["O", 0.5026, 0.3517, 0.9618], ["Al", 0.5254, 0.0209, 0.6282], ["Al", 0.6088, 0.3258, 0.627], ["Mg", 0.9889, 0.4722, 0.9347], ["O", 0.2812, 0.0094, 0.9421], ["O", 0.7221, 0.8878, 0.8244], ["O", 0.6257, 0.9642, 0.5022], ["O", 0.1116, 0.483, 0.5424], ["Al", 0.3017, 0.8813, 0.7584], ["O", 0.1182, 0.6316, 0.4615], ["O", 0.5327, 0.8925, 0.8867], ["O", 0.0685, 0.8846, 0.8524], ["Al", 0.1669, 0.1943, 0.635], ["Mg", 0.7991, 0.4052, 0.697], ["Al", 0.9312, 0.0789, 0.6771], ["Al", 0.1021, 0.9228, 0.7231], ["O", 0.6462, 0.971, 0.6594], ["Al", 0.7243, 0.3085, 0.7896], ["Al", 0.6914, 0.072, 0.7477], ["O", 0.9557, 0.4898, 0.4808], ["Al", 0.9133, 0.3051, 0.6387], ["O", 0.8267, 0.1984, 0.6688], ["O", 0.2448, 0.1495, 0.7581], ["O", 0.77, 0.3607, 0.5276], ["O", 0.6303, 0.1407, 0.9806], ["O", 0.1418, 0.0362, 0.5305], ["O", 0.3224, 0.2567, 0.9009], ["Al", 0.7883, 0.0353, 0.8314], ["Al", 0.4006, 0.9114, 0.9189], ["O", 0.561, 0.4591, 0.4948], ["Al", 0.8908, 0.349, 0.4949], ["O", 0.2294, 0.5005, 0.8769], ["Mg", 0.1478, 0.7728, 0.887], ["Mg", 0.3721, 0.6227, 0.8701], ["O", 0.3631, 0.9691, 0.7986], ["O", 0.807, 0.2299, 0.9109], ["Al", 0.6838, 0.8635, 0.8791], ["Al", 0.6099, 0.34, 0.5288], ["O", 0.5819, 0.3691, 0.7764], ["Al", 0.9325, 0.7154, 0.7333], ["O", 0.3888, 0.3283, 0.7305], ["O", 0.8987, 0.5485, 0.8826], ["O", 0.5448, 0.6775, 0.6139], ["O", 0.2089, 0.1373, 0.4672], ["Mg", 0.9067, 0.8635, 0.5078], ["Al", 0.0704, 0.3472, 0.5596], ["Al", 0.0541, 0.0384, 0.8537], ["O", 0.2369, 0.2375, 0.6799], ["O", 0.2205, 0.0547, 0.6205], ["O", 0.6115, 0.3984, 0.5789], ["O", 0.2685, 0.4297, 0.7981], ["Al", 0.4545, 0.6929, 0.5734], ["O", 0.9812, 0.5629, 0.7298], ["O", 0.9355, 0.3579, 0.5875], ["Al", 0.472, 0.6512, 0.7826], ["O", 0.7181, 0.6683, 0.4693], ["Al", 0.9176, 0.4258, 0.8516], ["Al", 0.2276, 0.0941, 0.5693], ["O", 0.4153, 0.529, 0.9184], ["O", 0.4248, 0.8896, 0.6366], ["O", 0.8532, 0.2885, 0.4495]]}, "definitions": "The barrier for holes is the channel's valence edge less the insulator's, and that for electrons is the insulator's conduction edge less the channel's. By our own rule, the glass's valence edge passes over one filled level for every 20 anions, which in oxides usually puts it 0.2 to 0.7 eV under the highest, and with nitrogen can put it further. Its conduction edge passes over up to as many empty levels that are spread over fewer than ten atoms.", "run_times": ["r²SCAN and HSE06 on the channel's crystal in our DFT code (8 atoms): 44 s on 16 vCPUs (Intel Xeon).", "melt, quench and vibrations of the glass with PET-MAD, 6 runs (125 atoms): 3,907 to 4,171 s each on 4 vCPUs (AMD EPYC).", "r²SCAN relaxation of the glass in our DFT code, 6 runs (125 atoms): 93 to 195 s each on 16 vCPUs (AMD EPYC).", "levels of the glass in our DFT code, once with HSE06 and twice with dielectric-dependent PBE0, 6 runs (125 atoms): 194 to 330 s each on 16 vCPUs (AMD EPYC).", "melt and quench of the insulator on the channel with PET-MAD, 10 runs (256 atoms): 741 to 1,658 s each on 16 vCPUs (AMD EPYC, Intel Xeon).", "r²SCAN relaxation of the stack in our DFT code, 10 runs (256 atoms): 198 to 446 s each on 16 vCPUs (AMD EPYC, Intel Xeon)."]}